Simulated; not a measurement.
{"formula": "K3SbS4", "space_group": "I-43m", "property": "dielectric response", "method": {"name": "r²SCAN perturbation theory for the field, and r²SCAN+rVV10 finite displacements for the vibrations, at 0 K", "program": "dft", "known_error": "In our tests against measurements, in r²SCAN, electronic permittivities of main-group and closed-shell compounds were typically 4% too high (65 crystals), and static ones under 20 were 4% off (85, mostly measured at room temperature)."}, "notes": ["The indices and the reflectance, at normal incidence, hold well below the gap and above the vibrations, and the polarisability is by Clausius and Mossotti's relation.", "Tensors have x along a and y in the plane of a and b, and a Born tensor is that of the atom at its site's listed position, with a row for each direction of the field.", "The listed frequencies are harmonic, at Γ and transverse, with each degenerate set given once. Stability away from Γ wasn't calculated.", "The static permittivity is for a cell that keeps its shape, so it leaves out any part from a piezoelectric strain.", "The values leave out spin–orbit coupling.", "The remaining notes are on the crystal's structure and ground state.", "A real form can lie above another if it is made at high pressure or temperature. DFT can also misrank two forms, as r²SCAN puts rutile above anatase, and hcp Co above bcc.", "The gap in r²SCAN+rVV10 is typically 20 to 30% too narrow, by our tests."], "caution": "Some of these results are doubtful; see the notes after them.", "values": {"static_permittivity": 7.35, "electronic_permittivity": 3.8, "ionic_permittivity": 3.55, "refractive_index": 1.95, "principal_refractive_indices": [1.949, 1.949, 1.949], "birefringence": 0.0, "reflectance_below_the_gap": 0.104, "electronic_polarisability_Å3_per_formula_unit": 25.8, "static_permittivity_tensor": [[7.35, 0, 0], [0, 7.35, 0], [0, 0, 7.35]], "electronic_permittivity_tensor": [[3.8, 0, 0], [0, 3.8, 0], [0, 0, 3.8]], "born_charges_e": [{"site": "K", "mean": 1.19, "tensor": [[1.41, 0, 0], [0, 1.07, 0], [0, 0, 1.07]]}, {"site": "Sb", "mean": 2.91}, {"site": "S", "mean": -1.62, "tensor": [[-1.62, -0.25, -0.25], [-0.25, -1.62, -0.25], [-0.25, -0.25, -1.62]]}], "infrared_active_frequencies_cm-1": [70, 147, 207, 357], "permittivity_that_each_adds": [1.84, 0.01, 1.31, 0.38], "other_optical_frequencies_cm-1": [86, 163, 187, 345], "highest_polar_longitudinal_frequency_cm-1": 378}, "measured": ["Measured on K3SbS4 (Cmc21): highest zone-centre phonon 390 cm⁻¹ (powder, Raman)."], "structure": {"cell": {"a": 7.654}, "sites": [["K", "6b", 0, 0.5, 0.5], ["Sb", "2a", 0, 0, 0], ["S", "8c", 0.1779, 0.1779, 0.1779]], "relaxed_in": "r²SCAN+rVV10", "starting_structure": "a calculated one from the Materials Project"}, "ground_state": {"method": "r²SCAN+rVV10", "program": "dft", "energy_above_hull_meV_per_atom": 6, "magnetic_order": "none"}, "notes_on_the_results": {"notes": ["Of the 3.55 that the ions add to the mean permittivity, 1.84 comes from the vibration at 70 cm⁻¹ (kinetic energy 79% K and 15% Sb), 1.31 from that at 207 cm⁻¹ (66% S and 28% K) and 0.38 from that at 357 cm⁻¹ (76% S and 24% Sb). The polar vibrations' mean frequency, weighted by what each adds and taken over inverse squares, is 93 cm⁻¹.", "The lowest optical vibration's kinetic energy is 79% K and 15% Sb, and the highest one's 76% S and 24% Sb.", "The stiffness against its softest strain is too small, or too uncertain, to tell whether the structure is mechanically stable.", "The remaining notes are on the crystal's structure and ground state.", "The crystal lies 6 meV per atom above another structure of this formula, a measured one (COD 8103946) in space group Cmc2_1."]}, "run_times": {"this_property": ["r²SCAN+rVV10 finite-difference Γ-point phonons with their ground state (8 atoms, 4×4×4 k-mesh): 29 s on 4 vCPUs (AMD EPYC 9R45).", "r²SCAN DFPT permittivity and Born charges with their ground state (8 atoms, 4×4×4 k-mesh, further k-points of its own for the field's response): 12 s on 4 vCPUs (Intel Xeon 6975P-C).", "Together these used 2.7 vCPU-minutes."]}}